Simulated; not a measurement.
{"formula": "Na4CeSc3Se8", "space_group": "R-3m", "property": "orbital make-up of the electronic states", "method": {"name": "r²SCAN, with Löwdin's projections of the states", "program": "our DFT code", "known_error": "In our tests on 61 crystals, our DFT code and VASP agreed within 0.05 eV on a centre and 1 point on a share nine times in ten, but another choice of orbitals often changes a share by 10 to 60% of itself, and typically moves a centre by 0.1 eV, or by 0.3 for an early metal's d and 0.7 for a metal's p."}, "notes": ["Our DFT code projects the states on free atoms' orbitals, made orthogonal by Löwdin's method, and our own script averages over energy, so counts and shares are approximate.", "A shell's centre is the mean energy of the middle 80% of its filled states, over all its element's atoms, and its marks are the means around their 10% and 90% points. Its count includes its share of the bonds, so a formally empty shell has one too.", "The shares of the highest filled and the lowest empty state are means over any states that are degenerate with them. Those within 0.3 eV can differ, since a flatter band nearby can outweigh that state.", "The rest of the states lies in shells that aren't named, such as most elements' outer s, or in no orbital, as between the atoms. Most metals' empty p shells aren't projected on, so their neighbours' counts and shares take in part of that weight.", "The d shells of Ce and Sc are wide enough to take in part of the neighbours' states, so their weight in the filled states can be too high.", "These states are calculated without spin–orbit coupling, which would split Ce 4f and Se 4p.", "The remaining notes are on the crystal's structure and ground state.", "r²SCAN leaves the 4f electron of trivalent Ce at the Fermi level, which can make an insulator a metal. A partly filled 4f shell has several states in r²SCAN, and a calculation can end in one that is up to 0.1 eV per atom above the lowest.", "Beside the open 4f shell of trivalent Ce, Eu or Yb, the gap in r²SCAN usually opens at the 4f levels, and was 4 to 8 times too narrow in our tests on five oxides.", "r²SCAN can choose the wrong magnetic order, or give one to a crystal that really has none."], "caution": "The crystal's structure or ground state is in some doubt; see the notes after the results.", "values": {"filled_shells": {"Ce 5d": {"electrons_per_atom": 1.9, "centre_eV": null, "lower_mark_eV": null, "upper_mark_eV": -2.6}, "Ce 4f": {"electrons_per_atom": 1.2, "centre_eV": -0.3, "lower_mark_eV": -2.4, "upper_mark_eV": 0.0}, "Sc 3d": {"electrons_per_atom": 1.6, "centre_eV": null, "lower_mark_eV": null, "upper_mark_eV": -2.6}, "Se 4p": {"electrons_per_atom": 4.9, "centre_eV": -3.29, "lower_mark_eV": -4.6, "upper_mark_eV": -2.1}}, "shares_within_0.3_eV_of_the_valence_band_top_percent": {"Ce 4f": 98, "Sc 3d": 1}, "shares_within_0.3_eV_of_the_conduction_band_bottom_percent": {"Sc 3d": 75, "Ce 5d": 9, "Se 4p": 7, "Ce 4f": 2, "the rest": 7}, "shares_of_the_highest_filled_state_percent": {"Ce 4f": 100}, "shares_of_the_lowest_empty_state_percent": {"Sc 3d": 75, "Ce 5d": 11, "Se 4p": 6, "the rest": 8}, "other_spins_edge_below_the_valence_band_top_eV": 1.47, "other_spins_edge_above_the_conduction_band_bottom_eV": 0.02, "top_and_bottom_have_opposite_spins": false}, "structure": {"cell": {"a": 8.064, "c": 20.686}, "sites": [["Na", "3a", 0, 0, 0], ["Na", "9e", 0.5, 0, 0], ["Ce", "3b", 0, 0, 0.5], ["Sc", "9d", 0.5, 0, 0.5], ["Se", "6c", 0, 0, 0.2392], ["Se", "18h", 0.1573, 0.8427, 0.0914]], "relaxed_in": "r²SCAN", "starting_structure": "a calculated one from the Alexandria database"}, "ground_state": {"method": "r²SCAN", "program": "our DFT code", "energy_above_hull_meV_per_atom": 25, "magnetic_order": "ferromagnetic", "kind_of_order_is_decided_in_this_method": false}, "notes_on_the_results": {"notes": ["Part of Ce 5d lies far down, among the s bands, which pull its lower mark down to −13.1 eV, and can pull its centre too, which comes out at −4.58 eV, so neither is given as a value.", "Part of Sc 3d lies far down, among the s bands, which pull its lower mark down to −8.9 eV, and can pull its centre too, which comes out at −3.51 eV, so neither is given as a value.", "Energies are from the valence-band top, and states are counted down to −12 eV, or −17 for Ce 5d, Sc 3d and Se 4p. A shell may have gaps between its marks, so its centre is a mean and needn't be a level. Weight in a distant band can pull a mark far out, and the centre too.", "The remaining notes are on the crystal's structure and ground state.", "The magnetic order is undecided, since the lowest states are too close to rank with confidence. The spins lie 8.1 Å or more apart and hardly couple, so they would be paramagnetic at all but the lowest temperatures."]}, "run_times": {"this_property": ["Our DFT code, r²SCAN single point with density of states (16 atoms, 5×5×5 k-mesh, 9×9×9 k-mesh for the density of states, spin-polarised): 93 s on 16 vCPUs (Intel Xeon)."]}}